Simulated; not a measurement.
{"formula": "Te", "space_group": "R-3", "property": "surface energy and band edges", "of": {"face": "(0 2 -2 1)", "termination": "Te, with Te at 0.51 Å and Te at 1.22 Å beneath it as cut"}, "method": {"name": "r²SCAN+rVV10 on a slab, with HSE06 for the band edges that are marked so", "program": "dft", "known_error": "In our tests on ten faces, ionisation energies were on average 0.4 eV off in HSE06 and 0.8 in r²SCAN, and up to 1.1 and 1.7 too low (MgO), and seven faces' affinities 0.3 and 0.4 eV off on average, and up to 0.9 and 1.2; the surface energy is untested."}, "notes": ["Layers, chains or molecules can stay where the learned potential left them, with forces under the limit, so the outer atoms' moves are unsure.", "The cut breaks 3.4 Te–Te (2.86 Å) bonds per nm², besides 3.4 Te–Te (3.32 Å) contacts, for the two new faces together.", "The slab is bare and stoichiometric. A learned potential (PET-OMat) chose its cut and starting positions, from which r²SCAN+rVV10 relaxed it, with its middle held. A reconstruction may have been missed.", "The values leave out spin–orbit coupling.", "The remaining notes are on the crystal's structure and ground state.", "Without spin–orbit coupling, a narrow gap in r²SCAN+rVV10 of a compound of Sb, Te, Hg or Tl can be too wide as well as too narrow."], "values": {"surface_energy_J_per_m2": 0.36, "ionisation_energy_eV": 4.72, "electron_affinity_eV": 4.13, "ionisation_energy_hse06_eV": 4.85, "electron_affinity_hse06_eV": 3.95, "gap_at_face_eV": 0.59, "tensile_surface_stress_averaged_over_directions_N_per_m": 0.4, "outer_atoms_move_out_from_slab_middle_A": {"Te": -0.39}}, "measured": ["Measured on Te (hexagonal, P3121): electron affinity 4.44 eV.", "Measured on Te (P3121): electron affinity 4.6 eV.", "Measured on Te (P3121): electron affinity 4.44 eV (298 K).", "Measured on Te (P3121): ionisation energy 4.9 eV (photoemission threshold).", "Measured on Te (P3121): ionisation energy 4.9 eV (sum of gap and electron affinity)."], "structure": {"cell": {"a": 12.228, "c": 4.813}, "sites": [["Te", "18f", 0.0377, 0.2191, 0.1476]], "relaxed_in": "r²SCAN+rVV10", "starting_structure": "a calculated one from the Alexandria database", "slab": {"atoms": 42, "thickness_A": 24.9, "surface_cell": {"a": 7.75, "b": 7.75, "gamma": 104.1}}}, "ground_state": {"method": "r²SCAN+rVV10", "program": "dft", "energy_above_hull_meV_per_atom": 27, "magnetic_order": "none"}, "notes_on_the_results": {"notes": ["Another cut of this face gives 0.29 J/m².", "The remaining notes are on the crystal's structure and ground state.", "The crystal lies 27 meV per atom above another structure of this formula, a measured one (COD 9008580) in space group P3_221, whose strongest bonds, judged by their lengths, form chains."]}, "run_times": {"this_property": ["The learned potential PET-OMat, first guess at the structure, which DFT may not use (6 atoms): 11 s on 4 vCPUs (AMD EPYC).", "The learned potential PET-OMat, screening and relaxations of candidate slabs, 3 runs (at most 128 atoms): from 25 s (1 face) to 2.0 min (14 faces) on 16 vCPUs, summing to 2.9 min.", "r²SCAN+rVV10 relaxation in a fixed cell, 10 runs (cell with vacuum): from 29 s (24 atoms, 20 k-points, 4 steps) to 68 s (36 atoms, 16 k-points, 5 steps) on 16 vCPUs (AMD EPYC), summing to 6.7 min.", "r²SCAN+rVV10 single point, 15 runs (cell with vacuum): from 7 s (18 atoms, 12 k-points) to 53 s (42 atoms, 16 k-points) on 16 vCPUs (AMD EPYC), summing to 5.5 min.", "r²SCAN+rVV10 single point, 3 runs (6 atoms): from 19 s (160 k-points) to 21 s (144 k-points) on 4 vCPUs, summing to 61 s.", "r²SCAN+rVV10 single point with band energies, 5 runs (cell with vacuum): from 31 s (24 atoms, 24 k-points, bands at 29 k-points) to 74 s (42 atoms, 16 k-points, bands at 20 k-points) on 16 vCPUs (AMD EPYC), summing to 4.3 min.", "r²SCAN+rVV10 single point with band energies (6 atoms, 112 k-points, bands at 1 k-point): 9 s on 4 vCPUs (Intel Xeon).", "HSE06 single point with band energies (6 atoms, 112 k-points, bands at 12 k-points): 28 s on 16 vCPUs (AMD EPYC).", "HSE06 single point, 5 runs (cell with vacuum): from 47 s (18 atoms, 12 k-points) to 2.1 min (30 atoms, 9 k-points) on 16 vCPUs (AMD EPYC), summing to 7.0 min.", "Together these used 7.2 vCPU-hours.", "These runs were for 5 cuts of its faces together."]}}